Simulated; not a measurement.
{"formula": "Pb2ZrTiO6", "space_group": "R3m", "property": "Seebeck coefficient against doping and temperature", "of": {"carriers": "electrons"}, "method": {"name": "Boltzmann equation at a constant relaxation time, on r²SCAN's bands with spin–orbit coupling", "program": "The DFT code and BoltzTraP2 26.3.1"}, "notes": ["BoltzTraP2 interpolated the bands from 220 k-points that symmetry leaves distinct, and misses further points near the edges by about 1 meV.", "Each mass is that of one parabolic band with as many electrons and the same conductivity or Seebeck coefficient.", "The values without an axis are for grains of all orientations side by side.", "While one sign of carrier conducts, the coefficient depends on how the relaxation time changes with energy, and not on its length. The second set of values has scattering in proportion to the density of states, which in doped crystals missed measurements by more, nearly always falling short, and sometimes had the wrong sign.", "Doping only moves the Fermi level in the static crystal's bands, which is crude at 10²¹ per cm³. Phonon drag and polarons are left out, and whether the crystal can be so doped or so heated isn't calculated.", "The remaining notes are on the crystal's structure and ground state.", "In a wide-gap oxide of Ti, V, Nb, Ta, Mo or W, the gap in r²SCAN is typically 0 to 15% below the measured edge of absorption, by our tests."], "caution": "Some of these results are doubtful; see the notes after them.", "values": {"net_doping_per_cm3": [1e+18, 1e+19, 1e+20, 1e+21], "seebeck_coefficient_microvolt_per_K": {"300 K": [-668, -470, -277, -114], "600 K": [-765, -567, -370, -183], "900 K": [-816, -618, -420, -227]}, "seebeck_coefficient_with_scattering_by_density_of_states_microvolt_per_K": {"300 K": [-596, -398, -210, -57], "600 K": [-690, -492, -296, -114], "900 K": [-747, -548, -351, -161]}, "seebeck_coefficient_by_axis_microvolt_per_K": {"a": {"300 K": [-673, -475, -282, -119], "600 K": [-771, -572, -375, -188], "900 K": [-820, -621, -423, -230]}, "c": {"300 K": [-658, -461, -267, -104], "600 K": [-752, -554, -357, -171], "900 K": [-808, -609, -412, -220]}}, "conductivity_over_relaxation_time_1e18_per_ohm_m_s": {"300 K": [0.015, 0.15, 1.5, 16], "600 K": [0.014, 0.14, 1.4, 13], "900 K": [0.011, 0.11, 1.1, 11]}, "conductivity_over_relaxation_time_by_axis_1e18_per_ohm_m_s": {"a": {"300 K": [0.015, 0.15, 1.5, 16], "600 K": [0.014, 0.14, 1.4, 14], "900 K": [0.012, 0.12, 1.2, 11]}, "c": {"300 K": [0.016, 0.16, 1.6, 15], "600 K": [0.013, 0.13, 1.3, 12], "900 K": [0.01, 0.1, 1.0, 9.4]}}, "fermi_level_above_the_conduction_band_bottom_eV": {"300 K": [-0.13, -0.07, 0.0, 0.09], "600 K": [-0.32, -0.2, -0.08, 0.06], "900 K": [-0.55, -0.37, -0.19, 0.0]}, "conductivity_mass_in_electron_masses": {"300 K": [1.8, 1.8, 1.8, 1.8], "600 K": [2.0, 2.0, 2.0, 2.2], "900 K": [2.5, 2.5, 2.5, 2.7]}, "seebeck_mass_in_electron_masses": {"300 K": [3.9, 3.9, 3.9, 4.2], "600 K": [4.1, 4.1, 4.1, 4.1], "900 K": [4.0, 4.1, 4.0, 4.0]}, "highest_power_factor_over_relaxation_time_1e10_W_per_m_K2_s": {"300 K": 20, "600 K": 44, "900 K": 55}, "doping_at_that_power_factor_per_cm3": {"300 K": 9e+20, "600 K": 1e+21, "900 K": 1e+21}, "seebeck_coefficient_at_that_power_factor_microvolt_per_K": {"300 K": -121, "600 K": -183, "900 K": -227}, "gap_of_these_bands_eV": 2.96}, "structure": {"cell": {"a": 5.735, "c": 14.245}, "sites": [["Pb", "3a", 0, 0, 0], ["Pb", "3a", 0, 0, 0.4975], ["Zr", "3a", 0, 0, 0.7296], ["Ti", "3a", 0, 0, 0.2297], ["O", "9b", 0.1667, 0.8333, 0.2936], ["O", "9b", 0.1768, 0.8232, 0.7987]], "relaxed_in": "r²SCAN", "starting_structure": "a calculated one from the Materials Project"}, "ground_state": {"method": "r²SCAN", "program": "dft", "energy_above_hull_meV_per_atom": 31, "magnetic_order": "none"}, "notes_on_the_results": {"notes": ["The bands have a gap of 2.96 eV, against a gap of 3.00 eV without spin–orbit coupling.", "Within 0.3 eV of their bottom, the conduction bands have minima at Γ (one valley), at Γ (one valley, 0.03 eV higher), at the zone-boundary point k = (0, 0.5, 1) (3 valleys, 0.06 eV higher), at the zone-boundary point k = (0, 0, 1.5) (one valley, with one spin, 0.14 eV higher) and further off at other points. Here k is in the reciprocal axes of the conventional cell. Valleys with a barrier of under 15 meV between them count as one. Where the coupling parts the spins, a valley that is named for a point may lie beside it.", "The highest power factor is sought among the dopings of 10¹⁷ to 10²¹ per cm³ that give the coefficient the carriers' own sign, and leave the Fermi level within 0.5 eV of the gap. At 600 and 900 K it is still rising at one of those limits.", "The remaining notes are on the crystal's structure and ground state.", "Another structure of this formula, one from the Materials Project in space group P4mm, lies 10 meV per atom below the crystal."], "on_the_method": {"known_error": "In our only tests with gaps over 1 eV in r²SCAN, on three oxides and TiCoSb, whose gaps reach 2.2 eV, it fell short of all 14 measured coefficients, typically by a third."}}, "run_times": {"this_property": ["r²SCAN+SOC single point with band energies, 3 runs (10 atoms, 4×4×4 k-mesh): from 13 s (bands at 44 k-points) to 24 s (bands at 141 k-points) on 16 vCPUs (AMD EPYC), summing to 55 s.", "BoltzTraP2, band interpolation and Boltzmann transport (10 atoms, 20 bands, 220 irreducible k-points): 6 s on 4 vCPUs (AMD EPYC).", "BoltzTraP2, band interpolation and search for valleys (10 atoms, 20 bands, 220 irreducible k-points): 3 s on 4 vCPUs (AMD EPYC).", "Together these used 15 vCPU-minutes."]}}